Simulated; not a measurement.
{"formula": "C6H14ClNO6", "space_group": "P2_1", "property": "band gap", "method": {"name": "HSE06, without phonons or spin–orbit coupling, but for the values that name the coupling", "program": "dft", "known_error": "In our tests on crystals of molecules or rare-gas atoms, HSE06's gap was 2 to 4.6 eV narrower than our G₀W₀'s and 3.8 narrower than one measured band gap, though 0.3 above one edge of absorption."}, "notes": ["Coordinates of k are in the reciprocal axes of the conventional cell."], "caution": "The crystal's structure or ground state is in some doubt; see the notes after the results.", "structure": {"cell": {"a": 5.304, "b": 8.784, "c": 10.415, "beta": 90.73}, "sites": [["C", "2a", -0.0274, 0.0334, 0.0555], ["C", "2a", -0.0006, 0.998, 0.819], ["C", "2a", 0.1528, 0.9651, 0.6986], ["C", "2a", 0.1509, 1, 0.9452], ["C", "2a", 0.211, 0.7975, 0.6841], ["C", "2a", 0.358, 0.1201, 0.9423], ["H", "2a", 0.0846, 0.611, 0.194], ["H", "2a", 0.0996, 0.6497, 0.9533], ["H", "2a", 0.0315, 0.6269, 0.4147], ["H", "2a", 0.1094, -0.0065, 0.5013], ["H", "2a", 0.0694, 1.0227, 0.148], ["H", "2a", 0.1561, 0.4161, 0.1758], ["H", "2a", 0.1611, 0.4558, 0.4282], ["H", "2a", 0.1897, 0.4572, 0.9448], ["H", "2a", 0.2375, 0.8881, 0.9612], ["H", "2a", 0.3268, 0.0307, 0.6987], ["H", "2a", 0.2789, 0.2301, 0.9136], ["H", "2a", 0.4439, 0.1333, 0.0372], ["H", "2a", 0.445, 0.6468, 0.7396], ["H", "2a", 0.5081, 0.0925, 0.8758], ["O", "2a", 0.0756, 0.711, 0.624], ["O", "2a", 0.188, 0.3207, 0.6477], ["O", "2a", 0.3959, 0.7222, 0.3526], ["O", "2a", 0.4191, 0.7583, 0.7468], ["O", "2a", 0.4992, 0.9391, 0.4778], ["O", "2a", 0.5215, 0.4566, 0.7491], ["N", "2a", 0.007, 0.0127, 0.5824], ["Cl", "2a", 0.4528, 0.3584, 0.642]], "relaxed_in": "r²SCAN+rVV10", "starting_structure": "a measured one from the Crystallography Open Database"}, "values": {"band_gap_eV": 7.21, "gap_type": "indirect", "valence_top_at": "Γ", "conduction_bottom_at": "zone-boundary point k = (0.5, 0, 0)", "least_direct_gap_eV": 7.29, "least_direct_gap_at": "Γ", "band_gap_with_spin_orbit_eV": 7.21}, "ground_state": {"method": "r²SCAN+rVV10", "program": "dft", "energy_above_hull_meV_per_atom": 428, "band_gap_eV": 5.83, "magnetic_order": "none"}, "notes_on_the_results": {"notes": ["Spin–orbit coupling doesn't change the gap in r²SCAN on this structure, and so is taken not to change HSE06's.", "The remaining notes are on the crystal's structure and ground state.", "The crystal's relaxation moved far from the starting structure.", "Its volume ends 8% smaller than in the measured structure from which it began. The calculation leaves out thermal and zero-point expansion."]}, "run_times": {"this_property": ["HSE06 single point with band energies (56 atoms, 18 k-points, bands at 7 k-points): 52 s on 16 vCPUs (Intel Xeon).", "r²SCAN single point, 2 runs (56 atoms): 9 s (24 k-points) and 34 s (90 k-points) on 16 vCPUs (Intel Xeon).", "r²SCAN single point with band energies, 2 runs (56 atoms, 24 k-points): 17 s (bands at 10 k-points) and 19 s (bands at 75 k-points) on 16 vCPUs.", "r²SCAN+SOC single point with band energies (56 atoms, 24 k-points, with a search for the band edges over many further k-points): 3.3 min on 16 vCPUs (Intel Xeon).", "Together these used 88 vCPU-minutes.", "Of these, the runs added for a study of the band edges with spin–orbit coupling (methods run: r²SCAN, r²SCAN+SOC) used 74 vCPU-minutes.", "A calculation may also rest on runs that weren't added for it."]}}